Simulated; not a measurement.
{"formula": "BaZnSi", "space_group": "P-6m2", "property": "Bader charges", "method": {"name": "r²SCAN, with Bader's analysis of the density", "program": "our DFT code", "known_error": "In our tests on over 100 crystals, our DFT code's and VASP's mean charges of an element differed by 0.01 e in the median, and by about 0.3 e at most, in perchlorates, where our DFT code's match a calculation with all the electrons."}, "notes": ["A Bader charge is not an oxidation state: in a salt it's usually smaller, and in an alloy it also counts how the atoms share the space.", "Our own script averages the atoms' charges, and gives any maximum of the density on a bond between two like atoms of a non-metal or metalloid to those atoms.", "Electrons between the atoms, as in an electride, count as an atom's unless the density has a maximum there."], "structure": {"cell": {"a": 4.337, "c": 4.923}, "sites": [["Ba", "1a", 0, 0, 0], ["Zn", "1d", "1/3", "2/3", 0.5], ["Si", "1f", "2/3", "1/3", 0.5]], "relaxed_in": "r²SCAN", "starting_structure": "a calculated one from the Alexandria database"}, "values": {"mean_charges_e": {"Ba": 1.25, "Zn": -0.17, "Si": -1.08}, "mean_basin_volumes_Å3": {"Ba": 28.5, "Zn": 21.3, "Si": 30.4}}, "ground_state": {"method": "r²SCAN", "program": "our DFT code", "energy_above_hull_meV_per_atom": 0, "magnetic_order": "none"}, "run_times": {"this_property": ["Our DFT code, r²SCAN single point with Bader charges (3 atoms, 3,150 k-points): 14 s on 4 vCPUs (AMD EPYC)."]}}